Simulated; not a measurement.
{"title": "Si₂H₆(g) → Si₂H₅* + H*, at the two atoms of one dimer (bare Ge and bare Ge) on otherwise H-covered Si(001)-2×1", "sort": "dissociative adsorption", "process": "epitaxy on Si from the vapour, or its doping, pretreatment or contamination", "equation": "Si₂H₆(g) → Si₂H₅* + H*", "surface": "H-covered Si(001)-2×1: rows of dimers, eight to a cell. Each dangling bond bears H, except at the reacting site. The site is the two atoms of one dimer (Ge and Ge), which are bare. What it costs to uncover a site isn't counted. In the equation, * marks a group on the surface.", "molecules": ["disilane"], "series": [{"series": "dissociative adsorption, as the site's atoms change (reaction: Si₂H₆(g) → Si₂H₅* + H*; crystal: Si; face: (001)-2×1; cover of the other sites: H; site: the two atoms of one dimer)", "what_changes": "the site's atoms", "here": "at the two atoms of one dimer (bare Ge and bare Ge)"}, {"series": "dissociative adsorption, as the reaction changes (crystal: Si; face: (001)-2×1; cover of the other sites: H; at the two atoms of one dimer (bare Ge and bare Ge))", "what_changes": "the reaction", "here": "Si₂H₆(g) → Si₂H₅* + H*"}, {"series": "dissociative adsorption, as the cover of the other sites changes (reaction: Si₂H₆(g) → Si₂H₅* + H*; crystal: Si; face: (001)-2×1; at the two atoms of one dimer (bare Ge and bare Ge))", "what_changes": "the cover of the other sites", "here": "H"}, {"series": "dissociative adsorption, as the face changes (reaction: Si₂H₆(g) → Si₂H₅* + H*; crystal: Si; cover of the other sites: H; site's atoms: Ge and Ge)", "what_changes": "the face", "here": "(001)-2×1, at the two atoms of one dimer (bare Ge and bare Ge)"}], "method": {"slab": "The slab has 7 atomic layers, and was built at the bulk's r²SCAN+rVV10 lattice constants. Its lowest two layers are held, as is the underside's ending of H. The top's reconstruction and cover were chosen, and weren't tested against others. For this record DFT relaxed all but the 64 held atoms of the slab's 158 (Ge₂Si₁₁₀H₄₆), in a periodic cell of 15.37 by 15.37 Å at 90° (2.36 nm²) that is 27.5 Å high.", "dft": "Plane-wave PAW DFT in our DFT code, with a cutoff of 510 eV (around which the plane waves fade out), the single k-point (0.25, 0.25), Gaussian smearing of 0.02 eV and a dipole correction. Each gas is one molecule in a box, at the same cutoff. Structures were converged on r²SCAN+rVV10's own forces, to 0.03 eV/Å unless a doubt says otherwise, by our optimiser, in which a learned potential only chooses the next point. Each energy is then a single point with a search for lower electronic states, magnetic ones included. The values in HSE06-D3(BJ), rev-vdW-DF2, RPBE and ωB97M-V are such single points on r²SCAN+rVV10's structures, and not those methods' own minima or saddles. RPBE has no dispersion term, so can put a state that dispersion binds, as it does a large adsorbed molecule, far too high.", "search": "Paths were searched with the potential PET-MAD (PET-MAD-S 1.6, learned from r²SCAN without spin), with D3(BJ) added. From 2 choices of reacting atoms it relaxed 112 poses with the bonds half made, tried to climb from 20 of them to saddles, and drove the bonds from 10 other starts, and found 5 paths, repeats included. 2 of the lowest paths were then tried in DFT. The record gives one that runs downhill from the gas if there is one, and otherwise the lowest, preferring those without side reactions. Each saddle has a negative curvature in DFT, and was followed down on both sides. A lower path, or another reaction altogether, may exist. Any barrier between the gas and the path's start wasn't searched for in DFT.", "zero_point_terms": "They are harmonic, from the vibrations of 14 atoms at and around the reacting bonds, with all the others held. Each is for r²SCAN+rVV10's own states, and needn't suit a method whose value is between others.", "warnings": "The optimiser's points go through the program's interface for dynamics, which can warn of a trajectory's energy whenever the search jumps to an unrelated structure. A real change of electronic state at a given structure shows against its single point, and is then listed as a doubt."}, "known_errors": ["This sort of step missed our check against measurements. Against 3 measured activation energies of hydrides' and HCl's sticking on Si(001) and Ge(001), with zero-point terms added and the lowest of our mechanisms for each, r²SCAN+rVV10 was off by 0.33 eV on average (98% of their mean size), and too low in each. On the same structures the error was 0.26 eV (77%) in HSE06-D3(BJ), 0.21 eV (62%) in rev-vdW-DF2, 0.19 eV (57%) in RPBE. An apparent activation energy of sticking is only a rough measure of the saddle's energy from the gas.", "In 94 random steps of this kind, a second search with two to four times the tries found a path more than 0.1 eV lower, or one with no barrier, in 6, where barriers averaged 1.0 eV. Six slower ones hadn't ended, and neither search can find a mechanism that wasn't among its routes.", "On our structures, mostly of non-metals, VASP's single points repeated 133 of r²SCAN+rVV10's barriers to 0.008 eV on average (1% of their mean size), and 159 reaction energies to 0.012 eV (1%). A finer k-mesh moved such values by under 0.01 eV on average (under 1%), and by 0.17 eV at most.", "Energies are electronic ones, extrapolated to no smearing, with no zero-point, thermal or entropy terms and no spin–orbit coupling. They hold for this slab and coverage, and the slab's size wasn't varied for this case."], "reacting_bonds": {"site_and_mechanism": "Si₂H₅ goes to a surface Ge atom and H to the other", "bonds_to_form": ["Si160–Ge12", "H161–Ge11"], "bonds_to_break": ["Si160–H161"]}, "outcome": "One saddle was found on the path.", "values": [{"quantity": "barrier", "definition": "The energy of the saddle less that of the path's start.", "eV": {"r²SCAN+rVV10": 0.4, "HSE06-D3(BJ)": 0.45, "rev-vdW-DF2": 0.49, "RPBE": 0.48, "ωB97M-V": 0.6}, "agreement": "The slab's 4 methods with dispersion span 0.20 eV, or 50% of r²SCAN+rVV10's value.", "zero_point_term_to_add_eV": {"r²SCAN+rVV10": -0.03}}, {"quantity": "saddle's energy from the gas", "definition": "The energy of the saddle less that of the reactants apart. It's negative where the saddle lies below the gas's level.", "eV": {"r²SCAN+rVV10": -0.03, "HSE06-D3(BJ)": -0.14, "rev-vdW-DF2": 0.11, "RPBE": 0.65, "ωB97M-V": 0.06}, "agreement": "The slab's 4 methods with dispersion disagree on the sign, and span 0.25 eV.", "zero_point_term_to_add_eV": {"r²SCAN+rVV10": 0.0}}, {"quantity": "reverse barrier", "definition": "The energy of the saddle less that of the path's end.", "eV": {"r²SCAN+rVV10": 1.87, "HSE06-D3(BJ)": 1.91, "rev-vdW-DF2": 1.69, "RPBE": 1.7, "ωB97M-V": 2.08}, "agreement": "The slab's 4 methods with dispersion span 0.39 eV, or 21% of r²SCAN+rVV10's value.", "zero_point_term_to_add_eV": {"r²SCAN+rVV10": -0.04}}, {"quantity": "largest rise", "definition": "Each method's own largest rise from one state to a later one, between the reactants and the products, among the states that it calculated. In r²SCAN+rVV10 it's from the path's start to the saddle.", "eV": {"r²SCAN+rVV10": 0.4, "HSE06-D3(BJ)": 0.45, "rev-vdW-DF2": 0.49, "RPBE": 0.65, "ωB97M-V": 0.6}, "agreement": "The slab's 4 methods with dispersion span 0.20 eV, or 50% of r²SCAN+rVV10's value.", "zero_point_term_to_add_eV": {"r²SCAN+rVV10": -0.03}}, {"quantity": "adsorption energy", "definition": "The energy of the path's start less that of the reactants apart. It's negative where the gas binds, before it reacts. Only places near the reacting sites were searched.", "eV": {"r²SCAN+rVV10": -0.43, "HSE06-D3(BJ)": -0.58, "rev-vdW-DF2": -0.38, "RPBE": 0.18, "ωB97M-V": -0.54}, "agreement": "The slab's 4 methods with dispersion agree on the sign, and span 0.20 eV, or 47% of r²SCAN+rVV10's value. RPBE, without dispersion, has the opposite sign to r²SCAN+rVV10.", "zero_point_term_to_add_eV": {"r²SCAN+rVV10": 0.03}}, {"quantity": "reaction energy", "definition": "The energy of the path's end less that of the reactants apart. It's negative where the step releases energy. The product is the minimum in which this path ends, and may not be the lowest.", "eV": {"r²SCAN+rVV10": -1.9, "HSE06-D3(BJ)": -2.05, "rev-vdW-DF2": -1.59, "RPBE": -1.05, "ωB97M-V": -2.02}, "agreement": "The slab's 4 methods with dispersion agree on the sign, and span 0.46 eV, or 24% of r²SCAN+rVV10's value. RPBE, without dispersion, has the same sign as r²SCAN+rVV10.", "zero_point_term_to_add_eV": {"r²SCAN+rVV10": 0.04}}, {"quantity": "reaction energy to the lowest product found", "definition": "The same equation's energy, to the lowest product of a separate search over sites and conformers, which a learned potential proposed and DFT relaxed. No path to that product was calculated. This case's series take this value. Its route or site, before it relaxed: Si₂H₅ goes to a surface Ge atom and H to the other. In it Ge11 is bonded to Si160, Si27, Si23 and Ge12; Ge12 is bonded to H161, Si24, Si28 and Ge11; Si160 is bonded to H163, H162, Si159 and Ge11; H161 is bonded to Ge12.", "eV": {"r²SCAN+rVV10": -1.97, "HSE06-D3(BJ)": -2.14, "rev-vdW-DF2": -1.67, "RPBE": -1.03, "ωB97M-V": -2.12}, "agreement": "The slab's 4 methods with dispersion agree on the sign, and span 0.47 eV, or 24% of r²SCAN+rVV10's value. RPBE, without dispersion, has the same sign as r²SCAN+rVV10."}], "rate_constants": {"about": "log₁₀ of rates in s⁻¹ over one saddle at one site, by harmonic transition-state theory. Each takes its method's energies, and r²SCAN+rVV10's quantum vibrations of the atoms that the zero-point terms cover, with those under 50 cm⁻¹ raised to that. The spread is that of the methods with dispersion. It isn't the whole error, since tunnelling, other paths, anharmonic motion and the other atoms' entropy are left out. None is given where a barrier is too low for the theory, or from a molecule that the method binds by under 3kT. They haven't been checked against measurements, and aren't rates of growth or etching.", "tables": [{"of": "From the gas over the saddle. It's for a free site and an ideal gas at 1 Torr, and holds while adsorbed molecules mostly desorb again. None is given where they would mostly fill the site.", "rates": [{"celsius": 400, "log10_per_second": {"r²SCAN+rVV10": 1.5, "HSE06-D3(BJ)": 2.4, "rev-vdW-DF2": 0.5, "RPBE": -3.6, "ωB97M-V": 0.9}, "spread_in_decades": 1.9}, {"celsius": 600, "log10_per_second": {"r²SCAN+rVV10": 1.6, "HSE06-D3(BJ)": 2.3, "rev-vdW-DF2": 0.9, "RPBE": -2.3, "ωB97M-V": 1.1}, "spread_in_decades": 1.4}, {"celsius": 800, "log10_per_second": {"r²SCAN+rVV10": 1.8, "HSE06-D3(BJ)": 2.3, "rev-vdW-DF2": 1.1, "RPBE": -1.4, "ωB97M-V": 1.3}, "spread_in_decades": 1.2}, {"celsius": 1000, "log10_per_second": {"r²SCAN+rVV10": 1.9, "HSE06-D3(BJ)": 2.3, "rev-vdW-DF2": 1.3, "RPBE": -0.8, "ωB97M-V": 1.5}, "spread_in_decades": 1.0}]}, {"of": "From the path's start over the saddle. The molecule can desorb instead, so this doesn't rank gases by how readily they react.", "rates": [{"celsius": 400, "log10_per_second": {"r²SCAN+rVV10": 9.2, "HSE06-D3(BJ)": 8.9, "rev-vdW-DF2": 8.6, "RPBE": null, "ωB97M-V": 7.8}, "spread_in_decades": 1.4}, {"celsius": 600, "log10_per_second": {"r²SCAN+rVV10": 9.9, "HSE06-D3(BJ)": 9.6, "rev-vdW-DF2": 9.4, "RPBE": null, "ωB97M-V": 8.7}, "spread_in_decades": 1.2}, {"celsius": 800, "log10_per_second": {"r²SCAN+rVV10": 10.3, "HSE06-D3(BJ)": 10.1, "rev-vdW-DF2": 9.9, "RPBE": null, "ωB97M-V": 9.4}, "spread_in_decades": 0.9}, {"celsius": 1000, "log10_per_second": {"r²SCAN+rVV10": 10.6, "HSE06-D3(BJ)": 10.4, "rev-vdW-DF2": 10.2, "RPBE": null, "ωB97M-V": 9.8}, "spread_in_decades": 0.8}]}, {"of": "Backwards from the path's end over the saddle.", "rates": [{"celsius": 400, "log10_per_second": {"r²SCAN+rVV10": -0.8, "HSE06-D3(BJ)": -1.1, "rev-vdW-DF2": 0.5, "RPBE": 0.4, "ωB97M-V": -2.4}, "spread_in_decades": 2.9}, {"celsius": 600, "log10_per_second": {"r²SCAN+rVV10": 2.3, "HSE06-D3(BJ)": 2.1, "rev-vdW-DF2": 3.3, "RPBE": 3.3, "ωB97M-V": 1.1}, "spread_in_decades": 2.2}, {"celsius": 800, "log10_per_second": {"r²SCAN+rVV10": 4.3, "HSE06-D3(BJ)": 4.1, "rev-vdW-DF2": 5.1, "RPBE": 5.1, "ωB97M-V": 3.3}, "spread_in_decades": 1.8}, {"celsius": 1000, "log10_per_second": {"r²SCAN+rVV10": 5.7, "HSE06-D3(BJ)": 5.5, "rev-vdW-DF2": 6.4, "RPBE": 6.3, "ωB97M-V": 4.8}, "spread_in_decades": 1.6}]}]}, "states": {"about": "All of these are r²SCAN+rVV10's, unless a key names another method. An atom's number is its place in the cell, and a bonded neighbour is any atom within about 1.3 times the sum of the covalent radii, which at a saddle can be a mere contact. Energies count from the surface before the step, with any arriving gas far away. An imaginary wavenumber is from DFT's curvature along a direction that the optimiser's model gave, so its size is a lower limit. Stiff vibrations are the harmonic ones above 1300 cm⁻¹, of the atoms around the reacting bonds alone. Bader's charges are left out where their basins were doubtful, and on a slab with covalent bonds between like atoms, where their signs can mislead. Löwdin's are on another scale, and are too positive by the electrons that their orbitals miss, as their mean shows. A slab's gap and edges are those of the whole thin slab at its k-points, surface states and underside included, so they aren't the material's own. Those points omit Γ, so they can overstate even the slab's gap, and serve only to compare states. Where a molecule has no bound empty level, its LUMO is a state of its box. The dipole is the whole cell's, and is positive where its positive end is on top.", "in_order": [{"state": "the surface before the step", "is": "a minimum", "bonded_neighbours_Å": {"Ge11": "Si23 2.38, Si27 2.38, Ge12 2.48", "Ge12": "Si24 2.47, Si28 2.47, Ge11 2.48"}, "loewdin_charges_e": {"Ge11": 0.19, "Ge12": -0.16, "mean of all atoms": 0.04}, "gap_eV": {"r²SCAN+rVV10": 1.22, "HSE06-D3(BJ)": 1.64}, "band_edges_from_the_vacuum_eV": {"r²SCAN+rVV10": {"highest_filled": -5.28, "lowest_empty": -4.06}, "HSE06-D3(BJ)": {"highest_filled": -5.48, "lowest_empty": -3.83}}, "dipole_e_Å": 0.16}, {"state": "the arriving gas", "is": "a molecule of Si₂H₆", "lengths_Å": {"Si160–H161": 1.48}, "stiff_vibrations_per_cm": [2209, 2214, 2215, 2216, 2224, 2225], "bonded_neighbours_Å": {"Si160": "H163 1.48, H162 1.48, H161 1.48, Si159 2.34", "H161": "Si160 1.48"}, "loewdin_charges_e": {"Si160": 0.4, "H161": -0.07, "mean of all atoms": 0.05}, "homo_lumo_gap_eV": {"r²SCAN+rVV10": 7.19, "HSE06-D3(BJ)": 7.45}}, {"state": "the path's start", "is": "a minimum", "energy_eV": -0.43, "lengths_Å": {"Si160–Ge12": 3.75, "H161–Ge11": 1.95, "Si160–H161": 1.54}, "stiff_vibrations_per_cm": [1870, 2197, 2204, 2237, 2246, 2252], "bonded_neighbours_Å": {"Ge11": "H161 1.95, Si23 2.39, Si27 2.39, Ge12 2.52", "Ge12": "Si24 2.46, Si28 2.46, Ge11 2.52", "Si160": "H162 1.48, H163 1.49, H161 1.54, Si159 2.34", "H161": "Si160 1.54, Ge11 1.95"}, "loewdin_charges_e": {"Ge11": 0.17, "Ge12": -0.22, "Si160": 0.46, "H161": -0.07, "mean of all atoms": 0.04}, "gap_eV": {"r²SCAN+rVV10": 1.61, "HSE06-D3(BJ)": 2.04}, "dipole_e_Å": 0.47}, {"state": "the saddle", "is": "a saddle", "energy_eV": -0.03, "lengths_Å": {"Si160–Ge12": 2.85, "H161–Ge11": 1.67, "Si160–H161": 1.75}, "angles_deg": {"H161–Si160–Ge12": 80, "Si160–H161–Ge11": 119}, "imaginary_wavenumber_per_cm": 178, "stiff_vibrations_per_cm": [1589, 2090, 2170, 2215, 2222, 2233], "bonded_neighbours_Å": {"Ge11": "H161 1.67, Si23 2.39, Si27 2.39, Si160 2.94, Ge12 2.50", "Ge12": "Si24 2.43, Si28 2.43, Si160 2.85, Ge11 2.50", "Si160": "H162 1.48, H163 1.50, H161 1.75, Si159 2.33, Ge12 2.85, Ge11 2.94", "H161": "Ge11 1.67, Si160 1.75"}, "loewdin_charges_e": {"Ge11": 0.12, "Ge12": -0.22, "Si160": 0.46, "H161": -0.04, "mean of all atoms": 0.04}, "gap_eV": {"r²SCAN+rVV10": 1.65, "HSE06-D3(BJ)": 2.04}, "dipole_e_Å": 0.3}, {"state": "the path's end", "is": "a minimum", "energy_eV": -1.9, "lengths_Å": {"Si160–Ge12": 2.38, "H161–Ge11": 1.54, "Si160–H161": 3.52}, "stiff_vibrations_per_cm": [2054, 2175, 2186, 2204, 2213, 2224], "bonded_neighbours_Å": {"Ge11": "H161 1.54, Si23 2.38, Si27 2.38, Ge12 2.50", "Ge12": "Si160 2.38, Si28 2.40, Si24 2.40, Ge11 2.50", "Si160": "H162 1.49, H163 1.49, Si159 2.33, Ge12 2.38", "H161": "Ge11 1.54"}, "loewdin_charges_e": {"Ge11": 0.05, "Ge12": -0.07, "Si160": 0.28, "H161": -0.02, "mean of all atoms": 0.04}, "gap_eV": {"r²SCAN+rVV10": 1.99, "HSE06-D3(BJ)": 2.44}, "dipole_e_Å": 0.22}]}, "structures": {"about": "Positions in Å of the reacting groups and the atoms that hold them, with the vacuum along +z. The slab is periodic in its plane, so two bonded atoms may be printed a cell apart. The minima and saddles are r²SCAN+rVV10's.", "the path's start": "Ge11 8.67 7.69 14.73; Ge12 11.10 7.69 15.40; Si23 7.78 5.70 13.74; Si24 11.42 5.83 13.82; Si27 7.78 9.68 13.74; Si28 11.43 9.55 13.82; Si159 9.67 8.89 18.68; Si160 8.23 7.28 17.77; H161 7.71 7.80 16.42; H162 8.84 5.96 17.50; H163 6.96 7.09 18.53; H164 9.87 9.99 17.71; H165 9.01 9.44 19.89; H166 10.96 8.27 19.06", "the saddle": "Ge11 8.53 7.69 14.79; Ge12 11.00 7.68 15.24; Si23 7.78 5.68 13.74; Si24 11.44 5.78 13.79; Si27 7.78 9.70 13.74; Si28 11.44 9.59 13.80; Si159 11.08 8.54 18.64; Si160 9.40 7.32 17.58; H161 8.16 7.72 16.42; H162 9.63 5.87 17.41; H163 8.17 7.44 18.43; H164 11.08 9.92 18.09; H165 10.89 8.63 20.12; H166 12.36 7.88 18.32", "the path's end": "Ge11 8.35 7.69 14.99; Ge12 10.84 7.69 15.06; Si23 7.78 5.73 13.75; Si24 11.43 5.75 13.79; Si27 7.78 9.64 13.75; Si28 11.42 9.63 13.78; Si159 13.30 8.21 18.29; Si160 11.17 7.80 17.42; H161 7.80 7.68 16.43; H162 10.63 6.54 17.99; H163 10.27 8.91 17.85; H164 13.95 9.34 17.57; H165 13.17 8.58 19.72; H166 14.15 7.00 18.18"}, "run_times": ["relaxations with the learned potential PET-MAD and D3(BJ) (158 atoms): 49 s on 8 vCPUs (AMD EPYC).", "search for the step's paths with the learned potential PET-MAD and D3(BJ) (166 atoms): 3,206 s on 16 vCPUs (AMD EPYC).", "r²SCAN+rVV10 relaxation in our DFT code, with the learned potential PET-MAD choosing the steps, 7 runs (158 to 166 atoms): 56 to 134 s each on 16 vCPUs (AMD EPYC, Intel Xeon).", "r²SCAN+rVV10 single point in our DFT code, with a search for lower electronic states, 10 runs (158 to 166 atoms): 97 to 256 s each on 16 vCPUs (AMD EPYC, AMD EPYC 9755, Intel Xeon).", "r²SCAN+rVV10 relaxation of a molecule in our DFT code, with the learned potential PET-MAD choosing the steps (8 atoms): 16 s on 8 vCPUs (AMD EPYC).", "r²SCAN+rVV10 single point of a molecule in our DFT code, with a search for lower electronic states (8 atoms): 25 s on 8 vCPUs (AMD EPYC).", "r²SCAN+rVV10 search for saddles and their ends in our DFT code, with the learned potential PET-MAD choosing the steps (166 atoms): 1,284 s on 16 vCPUs (Intel Xeon).", "search for the lowest product with the learned potential PET-MAD and D3(BJ) (166 atoms): 397 s on 16 vCPUs (AMD EPYC).", "rev-vdW-DF2 single point in our DFT code, with a search for lower electronic states, 2 runs (158 to 166 atoms): 64 to 115 s each on 16 vCPUs (AMD EPYC, Intel Xeon 6975P-C).", "RPBE single point in our DFT code, with a search for lower electronic states, 2 runs (158 to 166 atoms): 59 to 136 s each on 16 vCPUs (AMD EPYC, AMD EPYC 9755).", "HSE06-D3(BJ) single point in our DFT code, with a search for lower electronic states (166 atoms): 25 s on one H100.", "ωB97M-V single point in our DFT code, with a search for lower electronic states (166 atoms): 88 s on one H100.", "rev-vdW-DF2 single point of a molecule in our DFT code, with a search for lower electronic states (8 atoms): 11 s on 8 vCPUs (AMD EPYC).", "RPBE single point of a molecule in our DFT code, with a search for lower electronic states (8 atoms): 6 s on 8 vCPUs (AMD EPYC).", "HSE06-D3(BJ) single point of a molecule in our DFT code, with a search for lower electronic states (8 atoms): 13 s on 8 vCPUs (AMD EPYC).", "ωB97M-V single point of a molecule in our DFT code, with a search for lower electronic states (8 atoms): 54 s on 8 vCPUs (AMD EPYC).", "HSE06-D3(BJ) single point in our DFT code, with a search for lower electronic states (158 atoms): 24 s on one H200.", "ωB97M-V single point in our DFT code, with a search for lower electronic states (158 atoms): 78 s on one H200.", "rev-vdW-DF2 single points on 3 structures in our DFT code, with a search for lower electronic states (166 atoms): 316 s on 16 vCPUs (AMD EPYC).", "RPBE single points on 3 structures in our DFT code, with a search for lower electronic states (166 atoms): 224 s on 16 vCPUs (AMD EPYC).", "HSE06-D3(BJ) single points on 3 structures in our DFT code, with a search for lower electronic states (166 atoms): 68 s on one H200.", "ωB97M-V single points on 3 structures in our DFT code, with a search for lower electronic states (166 atoms): 244 s on one H200.", "r²SCAN+rVV10 force constants by finite differences in our DFT code, 4 runs (158 to 166 atoms): 391 to 1,582 s each on 16 vCPUs (AMD EPYC).", "r²SCAN+rVV10 force constants by finite differences in our DFT code (8 atoms): 80 s on 8 vCPUs (AMD EPYC)."]}